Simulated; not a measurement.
{"formula": "Sr2LuNbO6", "space_group": "P2_1/c", "property": "orbital make-up of the electronic states", "method": {"name": "r²SCAN, with Löwdin's projections of the states", "program": "our DFT code", "known_error": "In our tests on 61 crystals, our DFT code and VASP agreed within 0.05 eV on a centre and 1 point on a share nine times in ten, but another choice of orbitals often changes a share by 10 to 60% of itself, and typically moves a centre by 0.1 eV, or by 0.3 for an early metal's d and 0.7 for a metal's p."}, "notes": ["Our DFT code projects the states on free atoms' orbitals, made orthogonal by Löwdin's method, and our own script averages over energy, so counts and shares are approximate.", "A shell's centre is the mean energy of the middle 80% of its filled states, over all its element's atoms, and its marks are the means around their 10% and 90% points. Its count includes its share of the bonds, so a formally empty shell has one too.", "What a shell has below the lowest energy that is counted, as in the 2s bands of N, O and F, is left out, so its count can be short.", "Energies are from the valence-band top, and states are counted down to −12 eV. A shell may have gaps between its marks, so its centre is a mean and needn't be a level. Weight in a distant band can pull a mark far out, and the centre too.", "The shares of the highest filled and the lowest empty state are means over any states that are degenerate with them. Those within 0.3 eV can differ, since a flatter band nearby can outweigh that state.", "The rest of the states lies in shells that aren't named, such as most elements' outer s, or in no orbital, as between the atoms. Most metals' empty p shells aren't projected on, so their neighbours' counts and shares take in part of that weight.", "The empty d shell of Sr is projected on for the shares, and not for the counts.", "The d shells of Sr and Lu are wide enough to take in part of the neighbours' states, so their weight in the filled states can be too high.", "r²SCAN puts Lu's filled 4f levels too high, so their centre is too shallow, and their share of the highest filled states can be too high.", "These states are calculated without spin–orbit coupling, which would split Lu 4f.", "The remaining notes are on the crystal's structure and ground state.", "In a wide-gap oxide of Ti, V, Nb, Ta, Mo or W, the gap in r²SCAN is typically 0 to 15% below the measured edge of absorption, by our tests."], "caution": "The crystal's structure or ground state is in some doubt; see the notes after the results.", "structure": {"cell": {"a": 5.774, "b": 5.826, "c": 10.004, "beta": 125.1}, "sites": [["Sr", "4e", 0.2569, 0.0327, 0.7498], ["Lu", "2a", 0, 0, 0], ["Nb", "2d", 0.5, 0, 0.5], ["O", "4e", 0.1878, 0.0193, 0.2625], ["O", "4e", 0.2648, 0.7023, 0.0383], ["O", "4e", 0.3402, 0.2255, 0.0407]], "relaxed_in": "r²SCAN", "starting_structure": "a calculated one from the Materials Project"}, "values": {"filled_shells": {"Lu 5d": {"electrons_per_atom": 1.3, "centre_eV": -2.43, "lower_mark_eV": -3.8, "upper_mark_eV": -1.1}, "Lu 4f": {"electrons_per_atom": 14.0, "centre_eV": -1.28, "lower_mark_eV": -1.8, "upper_mark_eV": -0.6}, "Nb 4d": {"electrons_per_atom": 2.5, "centre_eV": -3.4, "lower_mark_eV": -4.0, "upper_mark_eV": -2.3}, "O 2p": {"electrons_per_atom": 5.0, "centre_eV": -1.81, "lower_mark_eV": -3.6, "upper_mark_eV": -0.4}}, "shares_within_0.3_eV_of_the_valence_band_top_percent": {"O 2p": 77, "Lu 4f": 18, "Sr 4d": 1, "Nb 4d": 1, "Lu 5d": 1, "the rest": 2}, "shares_within_0.3_eV_of_the_conduction_band_bottom_percent": {"Nb 4d": 66, "Lu 5d": 16, "O 2p": 11, "Sr 4d": 5, "the rest": 2}, "shares_of_the_highest_filled_state_percent": {"O 2p": 76, "Lu 4f": 21, "Sr 4d": 1, "the rest": 2}, "shares_of_the_lowest_empty_state_percent": {"Nb 4d": 65, "Lu 5d": 20, "O 2p": 9, "Sr 4d": 5, "the rest": 2}}, "ground_state": {"method": "r²SCAN", "program": "our DFT code", "energy_above_hull_meV_per_atom": 0, "magnetic_order": "none"}, "notes_on_the_results": {"notes": ["The remaining notes are on the crystal's structure and ground state.", "Learned potentials relaxed some other structures of this formula and put them higher, and DFT didn't calculate them, so one may still be lower."]}, "run_times": {"this_property": ["Our DFT code, r²SCAN single point with density of states, 2 runs (20 atoms, 75 k-points, 700-point k-mesh for the density of states): 46 to 50 s each on 16 vCPUs (AMD EPYC).", "Of these, the runs added for the analysis of the shells (methods run: r²SCAN) used 13 vCPU-minutes.", "Of these, the runs added for the analysis of the band edges (methods run: r²SCAN) used 12 vCPU-minutes.", "A calculation may also rest on runs that weren't added for it."]}}